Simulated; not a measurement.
{"formula": "Ag3AsS4", "space_group": "Pmn2_1", "property": "point defect", "of": {"defect": "S vacancy", "site": ["S", "2a", 0, 0.1029, 0.6101]}, "method": {"name": "DD-RSH-CAM supercell at one k-point, with the atoms held where r²SCAN left them after a search in PBEsol, and corrected for its size", "program": "VASP 6.6.1, with our DFT code for the band gap and the permittivities, and pydefect 0.10.1 for the correction", "known_error": "Seven anion vacancies' levels were 0.2 eV from measured ones on average."}, "notes": ["Only the nearest neighbours are listed, so longer bonds may be left out.", "The remaining notes are on the crystal's structure and ground state.", "r²SCAN puts Cu's and Ag's filled d levels too high, so such a compound's gap is typically 0.6 to 1.1 eV too narrow, and can close."], "caution": "Some of these results are doubtful; see the notes after them.", "values": {"host_band_gap_eV": 1.97, "stable_charges": [0], "further_charges_may_be_stable": true, "transition_levels": []}, "structure": {"cell": {"a": 7.817, "b": 6.987, "c": 6.615}, "sites": [["Ag", "2a", 0, 0.1495, 0], ["Ag", "4b", 0.2327, 0.3096, 0.46], ["As", "2a", 0, 0.8143, 0.4792], ["S", "2a", 0, 0.1029, 0.6101], ["S", "2a", 0, 0.8132, 0.1485], ["S", "4b", 0.2294, 0.6592, 0.5839]], "relaxed_in": "r²SCAN", "starting_structure": "a measured one from the Crystallography Open Database"}, "ground_state": {"method": "r²SCAN", "program": "our DFT code", "energy_above_hull_meV_per_atom": 0, "magnetic_order": "none"}, "notes_on_the_results": {"notes": ["Charges from +2 to 0 were calculated, in a supercell of 48 atoms whose images lie 9.6 Å apart. There, at one mean-value k-point, away from Γ, VASP relaxed eight defect structures with PBEsol, and then, with r²SCAN, the best at each charge that the defect held. A relaxation stops, often at its first step in the second functional, once it is predicted to gain under 4 meV more in the first or 8 meV in the second, and that gain is counted. One that runs out of steps may have up to 50 meV left. The size correction (after Kumagai and Oba) uses a static permittivity of 9.7 to 10.3 by axis. Of three sites it is on the one that is lowest at a charge of +2, by 0.22 and 0.24 eV in PBEsol. Its other charges were started only there, and on another site its levels may differ.", "VASP then ran DD-RSH-CAM on one of the defect's structures and on the perfect cell, with the atoms held. Those are the states that were stable in r²SCAN or might become so, and the hybrid hasn't tested any other charge. The valence-band top is the perfect cell's highest level, moved by r²SCAN's step from its k-point to the true top, and the gap of 2.0 eV is DD-RSH-CAM's by our DFT code. DD-RSH-CAM's share of exact exchange falls from 100% at short range to 13% at long range, which is the inverse of the crystal's electronic permittivity, and is half way between at 0.4 Å.", "The defect is neutral at every Fermi level, with no level found in the gap. No positive state was found to be stable in the gap. No negative state was found to be stable in the gap.", "Counting from the valence-band top, the study from r²SCAN's energies, in HSE06's gap of 1.6 eV, has no level in the gap.", "At a charge of 0, one Ag atom nearby moves 1.0 Å away from the site, and then has 3 S at 2.47 Å, while 2 other Ag atoms move 0.5 to 0.8 Å away from the site.", "No run was made at a negative charge, since the search stops where PBEsol shows no level of the defect's own for more electrons, so such a state isn't ruled out."]}, "run_times": {"this_property": ["Our DFT code, r²SCAN DFPT permittivity and Born charges with their ground state (16 atoms, 72 k-points, 294-point k-mesh for the density and further k-points of its own for the field's response): 11 s on one H100 GPU.", "Our DFT code, RPA@r²SCAN dielectric matrix at one q-point with its ground state (16 atoms, 2 k-points, 1,507 empty bands, 150 eV screening cutoff): 40 s on 16 vCPUs (AMD EPYC).", "Our DFT code, DD-RSH-CAM single point (16 atoms, 54 k-points): 3.1 min on 16 vCPUs (AMD EPYC).", "Our DFT code, DD-RSH-CAM's screened stand-in single point with band energies (16 atoms, 54 k-points, bands at 2 k-points): 4.4 min on 16 vCPUs (AMD EPYC).", "Our DFT code, r²SCAN single point (16 atoms, 36 k-points): 10 s on 4 vCPUs (AMD EPYC).", "Our DFT code, HSE06 single point with band energies (16 atoms, 54 k-points, bands at 2 k-points): 3.8 min on 16 vCPUs (AMD EPYC).", "Our DFT code, r²SCAN single point with band energies (16 atoms, 54 k-points, bands at 4 k-points): 17 s on 4 vCPUs (AMD EPYC).", "Our DFT code, r²SCAN DFPT Γ-point phonons, permittivity and Born charges with their ground state (16 atoms, 72 k-points, 294-point k-mesh for the density and further k-points of its own for the field's response): 5.4 min on 16 vCPUs (AMD EPYC).", "pydefect, finite-size charge corrections, 5 runs: 2 to 3 s each on 4 vCPUs (AMD EPYC), summing to 12 s.", "Its runs, timed or not, include those on the perfect crystal, and the semilocal search for the defect's structures."]}}